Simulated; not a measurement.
{"formula": "CuRhO3", "space_group": "Cmmm", "property": "optical response and colour of a metal", "method": {"name": "r²SCAN+U (U = 3 eV on Cu)", "program": "dft", "known_error": "In our tests on 21 metals, its reflectance near 633 nm missed the measured one by 4 percentage points in the median, but by 19 to 28 in copper, TiN and AuAl₂, and in an earlier test by 38 in VN."}, "notes": ["The spectrum is that of independent particles, without local fields or spin–orbit coupling. The free electrons' damping isn't calculated, but taken as 0.1 eV. The transitions between bands are smeared by 0.1 eV, and their lifetimes, which would smooth peaks and dips, are left out.", "A reflectance is a flat surface's at normal incidence, and the colour is that of its mirror reflection in daylight. They and ε are means over polarisations. The film is free-standing and has that mean ε, and the sunlight is AM1.5G. The sphere is far smaller than the wavelength, and a value for a range is a mean over photon energy.", "r²SCAN+U puts the filled d bands of Cu too high, so any transitions from them begin too low, in a true metal by some tenths of an eV. These are the figures of the magnetic order that is given, and can change much with that order. The plasma energy and colour can be far off if the moments are false.", "The lowest plasmon is taken as the first energy at which ε₁ rises through zero with an ε₂ under 2, or under 5 if that zero is sharp. The strongest peak of energy loss can lie far higher. Over 8 eV ε₁ often grazes zero, so the plasmon can be many eV wide, and another zero could have counted. Its energy hasn't been tested against measurement.", "The remaining notes are on the crystal's structure and ground state.", "r²SCAN+U can choose the wrong magnetic order, or give one to a crystal that really has none."], "caution": "The crystal's structure or ground state is in some doubt; see the notes after the results.", "values": {"unscreened_plasma_energy_of_free_electrons_eV": 1.72, "least_unscreened_plasma_energy_over_polarisations_eV": 1.26, "polarisation_of_plasmon_and_onset": "along c", "lowest_plasmon_eV": 10.63, "interband_onset_eV": null, "reflectance_percent": {"450 nm": 27, "550 nm": 30, "633 nm": 28, "650 nm": 28}, "permittivity_at_633_nm": {"ε1": 4.3, "ε2": 6.6}, "interband_ε2": {"0.5 eV": 8.7, "0.75 eV": 16, "1 eV": 11, "1.25 eV": 13, "1.5 eV": 11, "2 eV": 6.4, "3 eV": 5.4, "5 eV": 6.3}, "colour_CIELAB": {"L*": 61, "a*": -2, "b*": 4, "C*": 5}, "sunlight_absorbed_by_an_opaque_piece_percent": 66, "daylight_through_a_10_nm_film_percent": 54, "width_of_hyperbolic_range_eV": 0.0, "absorption_of_a_small_sphere_in_water_um2_per_um3": {"400 to 700 nm": 15, "700 to 1350 nm": 9.0}, "mean_interband_ε2_from_800_to_2500_nm": 12}, "structure": {"cell": {"a": 7.063, "b": 9.673, "c": 3.053}, "sites": [["Cu", "2a", 0, 0, 0], ["Cu", "2b", 0.5, 0, 0], ["Rh", "4f", 0.25, 0.25, 0.5], ["O", "4j", 0, 0.1423, 0.5], ["O", "8p", 0.1889, 0.3697, 0]], "relaxed_in": "r²SCAN+U (U = 3 eV on Cu)", "starting_structure": "a calculated one from the Alexandria database"}, "ground_state": {"method": "r²SCAN+U", "program": "dft", "energy_above_hull_meV_per_atom": 70, "magnetic_order": "ferrimagnetic", "kind_of_order_is_decided_in_this_method": false}, "notes_on_the_results": {"notes": ["The free electrons' plasma energy is 1.72 eV (1.3 along a, 1.7 along b and 2.1 along c). The plasmon is given for light polarised along c, where the crystal conducts best. That polarisation's ε₁ first rises through zero at 0.53 eV, but with an ε₂ of 14 that is too damped to count as a plasmon. The lowest zero that is sharp, or has little loss, is the plasmon at 10.63 eV.", "Up to 8 eV, the mean ε₂ of the transitions between bands has local peaks of 16 at 0.8 eV and 7.3 at 5.3 eV. For light polarised along c, the ε₂ of the transitions between bands is already over 1 at 0.3 eV, the lowest energy that is looked at, so no onset is given. A clear window, in which it stays under 1 just above the plasmon, is looked for only where the plasmon lies under 5 eV.", "At 633 nm, by axis, ε is 6.2 + 4.5i along a, 2.8 + 11i along b and 3.8 + 4.2i along c. Depending on the polarisation, it reflects 24% along a, 40% along b and 21% along c, a contrast of 19 points.", "Between 0.5 and 5 eV, a small sphere of it in water absorbs with its most prominent peak at 1.72 eV, where its cross-section for each volume is 15 μm² per μm³ and ε is 0.49 + 5.5i for the polarisation that absorbs most. By 5 eV that cross-section has risen further, to 37. The sphere's plasmon needs ε₁ near −3.5 and a small ε₂.", "From 6.53 eV to 8 eV, the highest that is looked at, ε₁ is negative for one polarisation and positive for another, and that is the widest of several such stretches. But to count as hyperbolic it has to be larger in size than ε₂ in both, and no such range is 0.05 eV wide. Within that stretch it comes nearest at 7.36 eV, where ε is −0.39 + 3.0i along a, −0.73 + 3.6i along b and 1.6 + 3.8i along c.", "The remaining notes are on the crystal's structure and ground state.", "The crystal comes out as a metal with its U, which suits insulators: a U favours moments, and an order of charges or orbitals that would open a gap can be missed."]}, "run_times": {"this_property": ["r²SCAN+U single point with independent-particle optics (10 atoms, 784 k-points, 392-point k-mesh for the optics, 101 bands, k·p interpolation between the k-points, spin-polarised): 45 s on 16 vCPUs (AMD EPYC)."]}}